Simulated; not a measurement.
{"material": "amorphous SiO₂/largely crystalline HfO₂ with an oxide layer of 50% Al and 50% Po", "family": "dipole layers between amorphous silica and largely crystalline hafnia", "design": {"dopant": "Al", "codopant": "Po", "share": 50}, "added_cations_1e14_per_cm2": {"Al": 3.63, "Po": 3.63}, "method": "Learned potentials made this structure. NEP89 quenched the two films, and PET-MAD relaxed them, and then, with every mass set to 25 u, melted the middle of the stack at 5000 K, held it at 3200 K for 4.5 ps, cooled it to 1400 K in 9 ps and then to 100 K, and relaxed it. r²SCAN at 500 eV (PAW, Γ point, dipole correction) then relaxed it for up to 12 steps, towards 0.12 eV/Å. Atoms tagged 0 stayed where the potentials put them, and those tagged 2 moved as one body. The undoped stacks' and crystalline oxides' values were calculated beforehand in the DFT code, with the same PAW files. A threshold shift is the vacuum step of a blank, which is the same stack with a layer of HfO₂, less this stack's.", "check_against_measurements": "This method missed its check: for six elements, differences between mean shifts were 0.32 V off, where 0.25 was allowed and predicting no change gives 0.44. That supports a large change's direction, and not its size. The other quantities are unchecked. Measured with Al alone, in other stacks: +40 mV for each 10¹⁴/cm² (Suarez-Segovia et al., IEEE Electron Device Letters), and +0.12 V for 0.56 nm of its oxide (Zheng et al., IEEE Transactions on Electron Devices, 2022). No measured shift was compared for Po.", "limits": "There is no silicon channel, gate metal or fixed charge, and the layer was put at the interface by hand. The potentials have no explicit long-range electrostatics. PET-MAD's energies favour large dipoles more than r²SCAN's do, so it probably exaggerates differences between layers. The slab's free faces can set its gap. The melt's height is fixed by an assumed volume for each oxide, which the added thickness mostly repeats.", "note": "This is one small glass. Its step scatters from glass to glass by 0.6 to 1.2 V, depending on the layer, so only the mean of many is a prediction. A state's shares are as the DFT code divides it among the atoms, and another division would give other shares.", "zero_of_the_shifts": "The blank only adds HfO₂ to HfO₂, which should shift nothing, yet its vacuum step lies 0.26 ± 0.05 V from that of the stack with no layer, for an unknown cause. So the zero of these shifts is unsure by about that much, and those from the blank were mostly more negative than the measured ones.", "threshold_shift_of_all_cells_V": {"mean": -0.625, "standard_error": 0.078, "cells": 123, "mean_from_the_stack_with_no_layer": -0.358}, "r2SCAN": {"vacuum_step_hafnia_less_silica_eV": -0.153, "slab_gap_eV": 2.164, "highest_filled_state_shares": {"Si": 0.0, "O": 0.95, "Hf": 0.05, "Al": 0.0, "Po": 0.0}, "lowest_empty_state_shares": {"Si": 0.01, "O": 0.46, "Hf": 0.03, "Al": 0.0, "Po": 0.5}, "threshold_shift_V": -1.448, "largest_force_left_eV_per_angstrom": 0.223, "dopants": {"Al": {"effective_coordination_number": 3.9, "oxygen_bond_angstrom": 1.776, "share_of_its_oxygens_on_Si": 0.5, "share_of_its_oxygens_on_Hf": 0.5}, "Po": {"effective_coordination_number": 3.59, "oxygen_bond_angstrom": 2.094, "share_of_its_oxygens_on_Si": 0.15, "share_of_its_oxygens_on_Hf": 0.92}}, "Si_O_Si_bridges": 39, "oxygens_on_one_Si": 18, "O_O_bonds": 0}, "structure_from_the_learned_potentials": {"cell_angstrom": [10.5, 10.5, 29.0], "elements": "Si Si Si Si O Si O O O O O O O O Si O Si O O O O Si Si O Si O Si Si O Si O Si O O Si O O Si Si O Si O O O Si O Si O O O O O O O O Si O O O Si O O O O O O Si O O O Si O O O O Hf Hf Hf O O Hf O Hf O Hf O O Hf O O Hf Hf O O Hf Hf O O Hf Hf O O O O Hf O O Hf O Hf O O Hf O O O O O O O Hf O O O O Hf Hf O O O O O Hf Hf O O O O O O O O Hf Hf Al O O O Po O Al Po O O O O Al O Po Po O Al O O O O", "tags": "1011010101001010100110011001000000101001000111001101111100101101010111101222222221111221111221211111112211122121212122121112112122111222121222221111111111111111111111", "positions_angstrom": [[7.606, 5.201, 13.491], [0.029, 0.477, 6.25], [3.094, 1.122, 12.575], [1.41, 0.988, 9.892], [0.359, 4.674, 5.611], [9.986, 3.356, 10.738], [9.82, 3.483, 7.633], [9.351, 3.8, 18.726], [0.684, 6.24, 7.82], [8.392, 6.063, 12.325], [0.181, 1.954, 5.598], [3.672, 9.9, 7.902], [9.624, 7.333, 10.343], [10.15, 7.222, 5.622], [4.452, 3.925, 9.53], [7.643, 7.976, 5.7], [10.295, 6.211, 9.285], [6.54, 6.491, 7.498], [8.519, 3.264, 5.33], [5.504, 10.333, 10.008], [1.766, 8.26, 12.397], [5.299, 6.483, 8.51], [2.772, 0.63, 7.301], [9.607, 3.295, 12.328], [8.749, 7.553, 11.72], [7.267, 3.893, 7.552], [9.726, 9.904, 8.771], [2.034, 5.232, 10.849], [4.418, 3.445, 8.001], [9.18, 8.419, 6.126], [9.658, 9.838, 5.451], [4.358, 3.107, 6.431], [4.987, 6.878, 5.419], [2.139, 1.494, 8.529], [0.604, 7.982, 13.523], [1.559, 10.446, 6.458], [2.239, 4.247, 17.451], [0.732, 6.16, 6.19], [6.57, 6.749, 5.91], [5.29, 7.998, 9.067], [3.713, 6.039, 6.082], [9.44, 8.628, 7.745], [3.912, 6.239, 7.686], [5.042, 2.793, 10.472], [4.399, 9.315, 9.272], [1.464, 6.706, 10.135], [8.556, 4.02, 8.507], [9.779, 0.637, 7.695], [4.033, 6.76, 14.884], [2.224, 7.158, 18.173], [2.232, 6.563, 5.689], [0.332, 2.076, 10.355], [5.357, 5.301, 9.612], [9.698, 8.34, 12.803], [8.564, 3.274, 9.944], [1.843, 3.456, 16.138], [7.074, 5.351, 5.259], [8.817, 5.601, 8.83], [0.482, 6.432, 13.978], [9.993, 3.36, 6.022], [0.295, 4.735, 10.197], [2.541, 0.977, 11.036], [3.708, 4.437, 5.734], [0.653, 10.051, 9.598], [3.584, 1.677, 6.342], [0.984, 8.801, 14.853], [7.146, 3.866, 5.928], [2.904, 4.238, 9.941], [3.226, 8.851, 10.304], [8.499, 10.142, 9.705], [2.475, 7.68, 11.091], [5.812, 2.971, 5.697], [1.591, 4.598, 12.279], [0.677, 6.588, 23.688], [7.68, 6.588, 23.681], [4.18, 10.469, 22.21], [5.929, 2.634, 23.311], [7.679, 10.471, 22.212], [5.929, 4.104, 21.918], [9.432, 6.632, 21.725], [9.428, 2.633, 23.317], [6.313, 0.198, 17.705], [2.291, 0.539, 19.171], [4.812, 4.019, 15.268], [8.876, 9.6, 18.999], [5.931, 6.632, 21.725], [9.43, 4.104, 21.927], [5.484, 5.743, 16.113], [4.569, 5.614, 17.856], [4.181, 4.989, 20.142], [8.566, 0.783, 15.839], [7.68, 5.219, 22.208], [7.675, 3.781, 23.738], [0.813, 5.266, 20.02], [0.68, 5.221, 22.213], [8.818, 4.159, 16.77], [6.066, 2.909, 19.131], [10.144, 7.952, 19.13], [0.223, 4.529, 13.854], [1.678, 0.143, 15.497], [4.576, 0.468, 12.483], [7.837, 2.524, 16.45], [2.426, 1.384, 21.728], [2.428, 9.357, 21.927], [10.012, 2.042, 19.624], [1.38, 2.271, 19.099], [0.475, 0.062, 20.061], [0.677, 10.471, 22.214], [5.931, 1.381, 21.728], [5.968, 4.826, 19.181], [2.426, 6.635, 21.73], [6.525, 6.106, 14.253], [4.179, 5.22, 22.209], [8.298, 1.304, 13.998], [4.181, 6.586, 23.683], [7.063, 5.108, 17.278], [9.428, 9.356, 21.922], [4.18, 3.779, 23.736], [1.688, 9.915, 17.544], [5.93, 9.353, 21.921], [5.782, 1.029, 19.562], [7.618, 0.256, 20.125], [7.678, 5.421, 20.07], [0.679, 1.338, 23.688], [5.887, 7.831, 16.305], [9.53, 5.912, 19.461], [2.429, 2.633, 23.314], [2.495, 2.001, 15.978], [7.678, 9.03, 23.738], [0.676, 9.031, 23.739], [9.294, 0.973, 18.199], [9.866, 6.01, 17.447], [2.619, 5.401, 18.963], [2.428, 7.883, 23.315], [4.18, 9.028, 23.738], [0.68, 3.781, 23.741], [6.996, 3.814, 12.903], [7.68, 1.338, 23.687], [4.088, 0.074, 20.123], [4.178, 1.337, 23.683], [2.429, 4.106, 21.925], [9.429, 1.384, 21.731], [5.93, 7.882, 23.311], [9.428, 7.882, 23.311], [5.39, 1.28, 11.153], [3.91, 9.962, 15.592], [6.585, 10.059, 15.405], [7.108, 1.148, 11.566], [5.125, 8.562, 14.52], [0.221, 3.638, 15.806], [7.242, 10.003, 10.797], [3.87, 4.562, 13.552], [3.445, 2.657, 12.984], [8.778, 4.772, 14.605], [2.077, 0.46, 13.575], [8.72, 9.383, 16.85], [6.946, 9.04, 17.081], [2.171, 4.353, 14.751], [0.592, 7.858, 17.247], [5.049, 1.143, 16.272], [3.29, 6.316, 11.468], [7.933, 2.326, 12.705], [4.05, 1.286, 18.039], [10.464, 0.916, 15.603], [7.325, 8.442, 18.699], [7.418, 8.464, 11.567]]}, "structure_after_r2SCAN": {"cell_angstrom": [10.5, 10.5, 29.0], "elements": "Si Si Si Si O Si O O O O O O O O Si O Si O O O O Si Si O Si O Si Si O Si O Si O O Si O O Si Si O Si O O O Si O Si O O O O O O O O Si O O O Si O O O O O O Si O O O Si O O O O Hf Hf Hf O O Hf O Hf O Hf O O Hf O O Hf Hf O O Hf Hf O O Hf Hf O O O O Hf O O Hf O Hf O O Hf O O O O O O O Hf O O O O Hf Hf O O O O O Hf Hf O O O O O O O O Hf Hf Al O O O Po O Al Po O O O O Al O Po Po O Al O O O O", "tags": "1011010101001010100110011001000000101001000111001101111100101101010111101222222221111221111221211111112211122121212122121112112122111222121222221111111111111111111111", "positions_angstrom": [[7.46, 5.168, 13.401], [0.029, 0.477, 6.25], [3.03, 1.123, 12.579], [1.412, 0.976, 9.889], [0.359, 4.674, 5.611], [9.985, 3.349, 10.72], [9.82, 3.483, 7.633], [9.112, 3.731, 18.595], [0.684, 6.24, 7.82], [8.266, 6.053, 12.259], [0.181, 1.954, 5.598], [3.672, 9.9, 7.902], [9.578, 7.335, 10.333], [10.15, 7.222, 5.622], [4.424, 3.939, 9.526], [7.643, 7.976, 5.7], [10.286, 6.225, 9.279], [6.54, 6.491, 7.498], [8.519, 3.264, 5.33], [5.446, 10.331, 10.021], [1.625, 8.247, 12.354], [5.299, 6.483, 8.51], [2.772, 0.63, 7.301], [9.57, 3.302, 12.296], [8.642, 7.542, 11.67], [7.267, 3.893, 7.552], [9.726, 9.904, 8.771], [1.983, 5.243, 10.834], [4.418, 3.445, 8.001], [9.18, 8.419, 6.126], [9.658, 9.838, 5.451], [4.358, 3.107, 6.431], [4.987, 6.878, 5.419], [2.139, 1.494, 8.529], [0.462, 7.997, 13.487], [1.559, 10.446, 6.458], [1.98, 4.171, 17.437], [0.732, 6.16, 6.19], [6.57, 6.749, 5.91], [5.268, 7.998, 9.067], [3.713, 6.039, 6.082], [9.44, 8.628, 7.745], [3.912, 6.239, 7.686], [4.987, 2.809, 10.485], [4.365, 9.304, 9.278], [1.407, 6.711, 10.106], [8.556, 4.02, 8.507], [9.779, 0.637, 7.695], [3.889, 6.789, 14.871], [2.043, 7.021, 18.052], [2.232, 6.563, 5.689], [0.349, 2.071, 10.373], [5.347, 5.303, 9.614], [9.551, 8.348, 12.77], [8.566, 3.251, 9.926], [1.662, 3.423, 16.086], [7.074, 5.351, 5.259], [8.817, 5.601, 8.83], [0.332, 6.457, 13.971], [9.993, 3.36, 6.022], [0.281, 4.726, 10.167], [2.547, 0.915, 11.018], [3.708, 4.437, 5.734], [0.648, 10.044, 9.594], [3.584, 1.677, 6.342], [0.817, 8.819, 14.813], [7.146, 3.866, 5.928], [2.878, 4.26, 9.936], [3.186, 8.838, 10.301], [8.494, 10.137, 9.699], [2.393, 7.686, 11.076], [5.812, 2.971, 5.697], [1.506, 4.669, 12.277], [0.37, 6.356, 23.553], [7.374, 6.355, 23.546], [3.873, 10.236, 22.076], [5.622, 2.401, 23.176], [7.373, 10.238, 22.077], [5.622, 3.872, 21.783], [9.125, 6.4, 21.59], [9.122, 2.401, 23.183], [6.062, -0.119, 17.684], [2.048, 0.432, 19.129], [4.662, 3.955, 15.214], [8.829, 9.548, 19.006], [5.624, 6.399, 21.59], [9.123, 3.872, 21.792], [5.289, 5.673, 16.108], [4.355, 5.532, 17.801], [3.882, 4.708, 20.018], [8.454, 0.699, 15.718], [7.373, 4.986, 22.073], [7.369, 3.549, 23.603], [0.446, 5.163, 19.889], [0.373, 4.988, 22.079], [8.615, 4.09, 16.674], [5.852, 2.691, 18.956], [10.102, 7.871, 19.063], [0.092, 4.556, 13.82], [1.573, 0.116, 15.487], [4.559, 0.576, 12.538], [7.659, 2.41, 16.305], [2.119, 1.152, 21.593], [2.122, 9.124, 21.792], [9.78, 2.073, 19.581], [1.149, 2.174, 19.045], [0.211, -0.092, 19.941], [0.371, 10.239, 22.079], [5.624, 1.149, 21.593], [5.693, 4.614, 19.098], [2.119, 6.403, 21.595], [6.296, 6.019, 14.108], [3.873, 4.987, 22.074], [8.335, 1.24, 13.866], [3.874, 6.353, 23.549], [6.84, 4.961, 17.195], [9.122, 9.123, 21.787], [3.873, 3.546, 23.601], [1.491, 9.807, 17.477], [5.623, 9.121, 21.786], [5.528, 0.826, 19.485], [7.305, -0.039, 20.011], [7.395, 5.215, 19.952], [0.372, 1.106, 23.554], [5.903, 7.706, 16.229], [9.18, 5.937, 19.324], [2.122, 2.4, 23.179], [2.356, 1.995, 15.886], [7.371, 8.797, 23.604], [0.369, 8.798, 23.604], [9.013, 0.965, 18.236], [9.564, 5.98, 17.308], [2.3, 5.309, 18.974], [2.121, 7.651, 23.18], [3.873, 8.796, 23.603], [0.373, 3.549, 23.606], [6.925, 3.753, 12.805], [7.373, 1.106, 23.552], [3.821, -0.134, 20.004], [3.872, 1.104, 23.548], [2.123, 3.873, 21.79], [9.122, 1.152, 21.596], [5.623, 7.649, 23.176], [9.122, 7.65, 23.176], [5.35, 1.295, 11.152], [3.87, 9.848, 15.55], [6.594, 9.954, 15.347], [7.073, 1.139, 11.501], [5.11, 8.464, 14.509], [0.046, 3.604, 15.712], [7.195, 10.006, 10.746], [3.701, 4.543, 13.548], [3.197, 2.695, 12.931], [8.624, 4.777, 14.528], [2.041, 0.391, 13.556], [8.7, 9.35, 16.845], [6.965, 8.86, 17.066], [2.031, 4.394, 14.751], [0.424, 7.773, 17.166], [4.979, 0.982, 16.292], [3.224, 6.338, 11.46], [7.905, 2.3, 12.629], [3.837, 1.128, 17.938], [10.37, 0.895, 15.643], [7.46, 8.113, 18.607], [7.313, 8.448, 11.488]]}, "run_times": ["melt and quench of 2 cells with the learned potential PET-MAD, 64 runs (166 atoms): 2,505 to 5,119 s each on 4 vCPUs (AMD EPYC, Intel Xeon).", "r²SCAN relaxation, 127 runs (166 atoms): 404 to 3,787 s each on 16 vCPUs (AMD EPYC, Intel Xeon).", "HSE06 single point, 4 runs (166 atoms): 652 to 1,815 s each on 16 vCPUs (AMD EPYC, Intel Xeon)."]}